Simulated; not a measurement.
{"formula": "Cs2DyNp3O12", "space_group": "R-3m", "property": "magnetic ground state among collinear orders", "method": {"name": "r²SCAN", "program": "our DFT code", "known_error": "On compounds of Ce, Yb and the actinides in our tests, it told rightly whether a magnet has a net moment or is an antiferromagnet in 29 of 41, and gave moments to 30 of 43 that have no magnetic order."}, "notes": ["The moments are spins alone, and a site's is that within a sphere whose radius is about 0.4 of its atom's shortest bond.", "A label such as O1 counts that element's sites, in the structure's order.", "The values with spin–orbit coupling rest on a further run, with no atom moved and the spins started along c. All the others leave it out. That run, and the one without it on the same k-points, are VASP's in r²SCAN, since our DFT code can't add it with our PAW files that hold 4f electrons in the core. VASP's hold them there too. A small change in an actinide's spin doesn't show that the coupling matters little.", "The polarisation is averaged over about 0.1 eV.", "Dy is calculated as trivalent, with its 4f electrons held in the core, so their moment and levels are left out. Its PAW file is pslibrary's, regenerated with an added f projector that was set by agreement with VASP.", "A partly filled 5f shell has several states in r²SCAN, and a calculation can end in one that is up to 0.1 eV per atom above the lowest, with another gap and another ranking of the magnetic orders.", "The moments on neptunium are the spins alone, without the orbital moment, which opposes the spin and is usually as large or larger. The real moments on neptunium, and their order, may be quite different, or they may vanish.", "The ground state's values with spin–orbit coupling are our DFT code's without it, plus the changes that VASP finds in r²SCAN, since our DFT code can't add it with our PAW files that hold 4f electrons in the core.", "r²SCAN can give a metal moments that are too large, or that the real one lacks, and can choose the wrong order."], "caution": "Some of these results are doubtful; see the notes after them.", "values": {"magnetic_order_without_4f_moments": "ferromagnetic", "kind_of_order_is_decided_in_this_method": false, "net_moment_without_4f_moments_μB_per_formula_unit": 2.0, "magnetisation_without_4f_moments_T": 0.069, "site_moments_without_4f_moments_μB": {"Np": 0.63, "O1": -0.05, "O2": -0.03}, "spin_polarisation_at_fermi_level_percent_without_4f_moments": 100, "whole_band_gap_of_the_insulating_spin_eV": 1.85, "with_spin_orbit": {"sizes_of_spin_moments_without_4f_moments_μB": {"Np": 0.6}, "net_spin_moment_without_4f_moments_μB_per_formula_unit": 1.86}, "without_it_on_the_same_k_points": {"sizes_of_spin_moments_without_4f_moments_μB": {"Np": 0.63}, "net_spin_moment_without_4f_moments_μB_per_formula_unit": 2.0}, "list_of_orders": [{"order": "spins opposed in none of the Np–Np pairs at 3.97 Å, all at 6.62 Å and none at 6.88 Å", "energy_meV_per_magnetic_atom": -0.2}, {"order": "spins opposed in 2/3 of the Np–Np pairs at 3.97 Å, 1/3 at 6.62 Å and 2/3 at 6.88 Å", "energy_meV_per_magnetic_atom": 0.0}, {"order": "parallel spins", "energy_meV_per_magnetic_atom": 0}, {"order": "spins opposed in 2/3 of the Np–Np pairs at 3.97 Å, 2/3 at 6.62 Å and 1/3 at 6.88 Å", "energy_meV_per_magnetic_atom": 0.0}]}, "structure": {"cell": {"a": 7.942, "c": 18.643}, "sites": [["Cs", "6c", 0, 0, 0.3804], ["Dy", "3a", 0, 0, 0], ["Np", "9d", 0.5, 0, 0.5], ["O", "18h", 0.1274, 0.8726, 0.1844], ["O", "18h", 0.1364, 0.8636, 0.9338]], "relaxed_in": "r²SCAN", "starting_structure": "a calculated one from the Alexandria database"}, "ground_state": {"method": "r²SCAN", "program": "our DFT code", "energy_above_hull_meV_per_atom": 9}, "notes_on_the_results": {"notes": ["By their coarse meshes of k-points, the list's energies can be several meV off.", "The magnetic order is undecided, since the lowest states are too close to rank with confidence. One of them has opposed spins and no net moment, and the values are for another. The pairs that O bridges at over 140° are Np–O–Np at 3.97 Å (142°).", "This is the lowest state found from seven collinear starts. The list's distances and energies, per Np, are from rougher runs with fewer k-points, on the structure relaxed from parallel spins. The differences below zero are too small for those runs to tell, and the lowest had no final run. The list leaves out further states, from 0.0 up.", "The ground state's Fermi level lies about 0.1 eV above a gap of about 0.5 eV, with 2 electrons between them for every 18 atoms, and less than 0.1 eV below a gap of about 1.2 eV, with 1 hole between them for every 18 atoms. It is a half-metal, with its gap in the minority spin. r²SCAN puts the filled 5f levels of neptunium too high and the empty ones too low, which can close a gap, and then makes its magnetic order and spin polarisation unreliable. Such salts are usually insulators, so the real crystal may well have a gap."]}}